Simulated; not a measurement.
{"series": "Ions by the loss of Cl from MCl2(py), in the gas", "what_changes": "the central atom, M", "about": "These values are gathered from the members' own records, and the series may have further members that aren't given here. A pair of members is compared in the methods that have both. The methods disagree on it if two put it in opposite orders, each by more than any stated margin, and it's otherwise too close to tell if one is within that margin. Signs are counted likewise. A percentage is null where the mean size is within the margin. Agreement between methods doesn't show that they're right.", "quantities": [{"quantity": "the threshold at 0 K of dissociative attachment, with the electron on what is lost, in eV", "methods_and_checks": ["A threshold is the least energy that an electron has to bring for the parts at rest, with no barrier or resonance calculated, and a negative one means that the step gives out energy. Single points in PySCF, in a triple-zeta basis with diffuse functions (quadruple zeta for CCSD(T)), on ωB97X-D3(BJ) structures, with a shared spin–orbit shift and, unless the value is vertical, zero-point energy. A member may never have been made. Each ion has the lowest form that any start reached. Other isomers weren't searched for, and may lie lower. Thresholds of attachment aren't checked against measurements."], "members": [{"member": "e⁻ + CoCl2(py) → CoCl(py) + Cl⁻", "note": "In the reference determinant of B2GP-PLYP-D3(BJ), CoCl(py) is a mixture of spins (⟨S²⟩ is 2.16, against 2.00 for a pure triplet), which makes B2GP-PLYP-D3(BJ) less sure.", "ωB97M-V": 0.19, "PBE0-D3(BJ)": 0.31, "r²SCAN-D4": 0.13, "B2GP-PLYP-D3(BJ)": 0.03}, {"member": "e⁻ + NiCl2(py) → NiCl(py) + Cl⁻", "note": "In ωB97M-V, NiCl(py) slid away from the electronic state that it started in.", "ωB97M-V": -0.25, "PBE0-D3(BJ)": -0.1, "r²SCAN-D4": -0.03, "B2GP-PLYP-D3(BJ)": -0.67}, {"member": "e⁻ + ZnCl2(py) → ZnCl(py) + Cl⁻", "ωB97M-V": 1.2, "PBE0-D3(BJ)": 1.18, "r²SCAN-D4": 1.14, "B2GP-PLYP-D3(BJ)": 1.21}, {"member": "e⁻ + SiCl2(py) → SiCl(py) + Cl⁻", "ωB97M-V": 0.59, "PBE0-D3(BJ)": 0.46, "r²SCAN-D4": 0.32, "B2GP-PLYP-D3(BJ)": 0.68, "CCSD(T)": 0.59}, {"member": "e⁻ + GeCl2(py) → GeCl(py) + Cl⁻", "ωB97M-V": 0.52, "PBE0-D3(BJ)": 0.43, "r²SCAN-D4": 0.34, "B2GP-PLYP-D3(BJ)": 0.54}, {"member": "e⁻ + SnCl2(py) → SnCl(py) + Cl⁻", "ωB97M-V": 0.54, "PBE0-D3(BJ)": 0.5, "r²SCAN-D4": 0.45, "B2GP-PLYP-D3(BJ)": 0.57}], "agreement": {"margin": 0.05, "all methods": {"on_each_member's_sign": {"agree": 4, "disagree": 0, "too_close_to_tell": 2}, "on_each_pair's_order": {"agree": 12, "disagree": 1, "too_close_to_tell": 2}}, "PBE0-D3(BJ) against ωB97M-V": {"on_each_member's_sign": {"agree": 6, "disagree": 0}, "on_each_pair's_order": {"agree": 12, "disagree": 0, "too_close_to_tell": 3}, "mean_difference": -0.00167, "mean_absolute_difference_as_percent_of_the_mean_size": 16.7, "mean_absolute_difference_in_changes_between_members_as_percent_of_their_mean_size": 24.2}, "r²SCAN-D4 against ωB97M-V": {"on_each_member's_sign": {"agree": 5, "disagree": 0, "too_close_to_tell": 1}, "on_each_pair's_order": {"agree": 12, "disagree": 0, "too_close_to_tell": 3}, "mean_difference": -0.0733, "mean_absolute_difference_as_percent_of_the_mean_size": 26.7, "mean_absolute_difference_in_changes_between_members_as_percent_of_their_mean_size": 33.5}, "B2GP-PLYP-D3(BJ) against ωB97M-V": {"on_each_member's_sign": {"agree": 5, "disagree": 0, "too_close_to_tell": 1}, "on_each_pair's_order": {"agree": 13, "disagree": 0, "too_close_to_tell": 2}, "mean_difference": -0.0717, "mean_absolute_difference_as_percent_of_the_mean_size": 22.2, "mean_absolute_difference_in_changes_between_members_as_percent_of_their_mean_size": 37.0}}}, {"quantity": "the threshold at 0 K of dissociative ionisation, in eV", "methods_and_checks": ["A threshold is the least energy that an electron has to bring for the parts at rest, with no barrier or resonance calculated, and a negative one means that the step gives out energy. Single points in PySCF, in a triple-zeta basis with diffuse functions (quadruple zeta for CCSD(T)), on ωB97X-D3(BJ) structures, with a shared spin–orbit shift and, unless the value is vertical, zero-point energy. A member may never have been made. Each ion has the lowest form that any start reached. Other isomers weren't searched for, and may lie lower. The check that follows covers only the members that are marked as within it. On 16 measured thresholds of dissociative ionisation (of halomethanes, three hydrides and three carbonyls), ωB97M-V is off by a mean of 0.25 eV (2.1%), which passes the limit of 3% that was set beforehand, as do its trends."], "members": [{"member": "e⁻ + CoCl2(py) → CoCl(py)⁺ + Cl + 2 e⁻", "ωB97M-V": 10.67, "PBE0-D3(BJ)": 10.57, "r²SCAN-D4": 10.73, "B2GP-PLYP-D3(BJ)": 10.55}, {"member": "e⁻ + NiCl2(py) → NiCl(py)⁺ + Cl + 2 e⁻", "ωB97M-V": 10.71, "PBE0-D3(BJ)": 10.63, "r²SCAN-D4": 10.75, "B2GP-PLYP-D3(BJ)": 10.64}, {"member": "e⁻ + ZnCl2(py) → ZnCl(py)⁺ + Cl + 2 e⁻", "ωB97M-V": 10.35, "PBE0-D3(BJ)": 10.3, "r²SCAN-D4": 10.38, "B2GP-PLYP-D3(BJ)": 10.26}, {"member": "e⁻ + SiCl2(py) → SiCl(py)⁺ + Cl + 2 e⁻", "ωB97M-V": 9.95, "PBE0-D3(BJ)": 10.02, "r²SCAN-D4": 10.08, "B2GP-PLYP-D3(BJ)": 9.9, "CCSD(T)": 9.96}, {"member": "e⁻ + GeCl2(py) → GeCl(py)⁺ + Cl + 2 e⁻", "ωB97M-V": 9.86, "PBE0-D3(BJ)": 9.87, "r²SCAN-D4": 9.97, "B2GP-PLYP-D3(BJ)": 9.81}, {"member": "e⁻ + SnCl2(py) → SnCl(py)⁺ + Cl + 2 e⁻", "ωB97M-V": 9.85, "PBE0-D3(BJ)": 9.8, "r²SCAN-D4": 9.91, "B2GP-PLYP-D3(BJ)": 9.76}], "agreement": {"margin": 0.05, "all methods": {"on_each_member's_sign": {"agree": 6, "disagree": 0}, "on_each_pair's_order": {"agree": 13, "disagree": 0, "too_close_to_tell": 2}}, "PBE0-D3(BJ) against ωB97M-V": {"on_each_member's_sign": {"agree": 6, "disagree": 0}, "on_each_pair's_order": {"agree": 13, "disagree": 0, "too_close_to_tell": 2}, "mean_difference": -0.0333, "mean_absolute_difference_as_percent_of_the_mean_size": 0.6, "mean_absolute_difference_in_changes_between_members_as_percent_of_their_mean_size": 15.7}, "r²SCAN-D4 against ωB97M-V": {"on_each_member's_sign": {"agree": 6, "disagree": 0}, "on_each_pair's_order": {"agree": 13, "disagree": 0, "too_close_to_tell": 2}, "mean_difference": 0.0717, "mean_absolute_difference_as_percent_of_the_mean_size": 0.7, "mean_absolute_difference_in_changes_between_members_as_percent_of_their_mean_size": 10.0}, "B2GP-PLYP-D3(BJ) against ωB97M-V": {"on_each_member's_sign": {"agree": 6, "disagree": 0}, "on_each_pair's_order": {"agree": 13, "disagree": 0, "too_close_to_tell": 2}, "mean_difference": -0.0783, "mean_absolute_difference_as_percent_of_the_mean_size": 0.8, "mean_absolute_difference_in_changes_between_members_as_percent_of_their_mean_size": 6.9}}}, {"quantity": "the threshold at 0 K of dissociative attachment, with the electron on what remains, in eV", "methods_and_checks": ["A threshold is the least energy that an electron has to bring for the parts at rest, with no barrier or resonance calculated, and a negative one means that the step gives out energy. Single points in PySCF, in a triple-zeta basis with diffuse functions (quadruple zeta for CCSD(T)), on ωB97X-D3(BJ) structures, with a shared spin–orbit shift and, unless the value is vertical, zero-point energy. A member may never have been made. Each ion has the lowest form that any start reached. Other isomers weren't searched for, and may lie lower. Thresholds of attachment aren't checked against measurements."], "members": [{"member": "e⁻ + CoCl2(py) → CoCl(py)⁻ + Cl", "note": "The quartet of CoCl(py)⁻ lies too close to its doublet to be sure of its spin. In ωB97M-V, CoCl(py)⁻ is a mixture of spins (⟨S²⟩ is 1.73, against 0.75 for a pure doublet), and no energy is corrected for that.", "ωB97M-V": 2.8, "PBE0-D3(BJ)": 2.78, "r²SCAN-D4": 2.57, "B2GP-PLYP-D3(BJ)": 2.76}, {"member": "e⁻ + NiCl2(py) → NiCl(py)⁻ + Cl", "note": "In ωB97M-V, NiCl(py)⁻ is a mixture of spins (⟨S²⟩ is 0.92, against 0.00 for a pure singlet), and no energy is corrected for that.", "ωB97M-V": 2.38, "PBE0-D3(BJ)": 2.31, "r²SCAN-D4": 2.18, "B2GP-PLYP-D3(BJ)": 1.93}, {"member": "e⁻ + ZnCl2(py) → ZnCl(py)⁻ (as loosely held pieces) + Cl", "note": "ZnCl(py)⁻ has 1 stretched or broken Zn–N bond (6.85 Å). Without the long bond, its pieces are ZnCl (Hirshfeld charge -0.86) and C5H5N (Hirshfeld charge -0.14). So this value isn't comparable with an intact ion's.", "ωB97M-V": 2.96, "PBE0-D3(BJ)": 2.97, "r²SCAN-D4": 3.06, "B2GP-PLYP-D3(BJ)": 2.98}, {"member": "e⁻ + SiCl2(py) → SiCl(py)⁻ + Cl", "note": "In ωB97M-V, SiCl(py)⁻ is a mixture of spins (⟨S²⟩ is 0.64, against 0.00 for a pure singlet), and no energy is corrected for that.", "ωB97M-V": 3.34, "PBE0-D3(BJ)": 3.04, "r²SCAN-D4": 2.94, "B2GP-PLYP-D3(BJ)": 3.32, "CCSD(T)": 3.16}, {"member": "e⁻ + GeCl2(py) → GeCl(py)⁻ + Cl", "note": "In ωB97M-V, GeCl(py)⁻ is a mixture of spins (⟨S²⟩ is 0.78, against 0.00 for a pure singlet), and no energy is corrected for that.", "ωB97M-V": 3.22, "PBE0-D3(BJ)": 3.02, "r²SCAN-D4": 2.95, "B2GP-PLYP-D3(BJ)": 3.24}, {"member": "e⁻ + SnCl2(py) → SnCl(py)⁻ + Cl", "note": "The triplet of SnCl(py)⁻ lies too close to its singlet to be sure of its spin. In ωB97M-V, SnCl(py)⁻ is a mixture of spins (⟨S²⟩ is 0.85, against 0.00 for a pure singlet), and no energy is corrected for that.", "ωB97M-V": 3.28, "PBE0-D3(BJ)": 3.1, "r²SCAN-D4": 3.06, "B2GP-PLYP-D3(BJ)": 3.33}], "agreement": {"margin": 0.05, "all methods": {"on_each_member's_sign": {"agree": 6, "disagree": 0}, "on_each_pair's_order": {"agree": 10, "disagree": 3, "too_close_to_tell": 2}}, "PBE0-D3(BJ) against ωB97M-V": {"on_each_member's_sign": {"agree": 6, "disagree": 0}, "on_each_pair's_order": {"agree": 12, "disagree": 1, "too_close_to_tell": 2}, "mean_difference": -0.127, "mean_absolute_difference_as_percent_of_the_mean_size": 4.3, "mean_absolute_difference_in_changes_between_members_as_percent_of_their_mean_size": 33.8}, "r²SCAN-D4 against ωB97M-V": {"on_each_member's_sign": {"agree": 6, "disagree": 0}, "on_each_pair's_order": {"agree": 10, "disagree": 3, "too_close_to_tell": 2}, "mean_difference": -0.203, "mean_absolute_difference_as_percent_of_the_mean_size": 7.9, "mean_absolute_difference_in_changes_between_members_as_percent_of_their_mean_size": 41.8}, "B2GP-PLYP-D3(BJ) against ωB97M-V": {"on_each_member's_sign": {"agree": 6, "disagree": 0}, "on_each_pair's_order": {"agree": 14, "disagree": 0, "too_close_to_tell": 1}, "mean_difference": -0.07, "mean_absolute_difference_as_percent_of_the_mean_size": 3.3, "mean_absolute_difference_in_changes_between_members_as_percent_of_their_mean_size": 41.8}}}]}